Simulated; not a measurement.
{"formula": "C8H12N6O7", "space_group": "P2_1", "property": "spin–orbit splittings at the band edges", "method": {"name": "r²SCAN with spin–orbit coupling", "program": "dft", "known_error": "In our tests on 11 semiconductors with no atom heavier than tellurium, r²SCAN's split-off energies were typically 5% under the measured ones (in Carrier and Wei, arXiv:cond-mat/0403409), while its gaps are usually too narrow, and its spin splittings have had only one test against measurement (Sakano et al., arXiv:1205.3005)."}, "notes": ["The bands, and so the gap, were made self-consistent with spin–orbit coupling, with no atom moved.", "Coordinates of k are in the reciprocal axes of the conventional cell.", "The remaining notes are on the crystal's structure and ground state.", "In a crystal of molecules, the gap in r²SCAN+rVV10 was typically 35 to 45% narrower than by G₀W₀ in our tests."], "structure": {"cell": {"a": 9.402, "b": 4.866, "c": 13.391, "beta": 95.24}, "sites": [["C", "2a", 0.0746, 0, 0.3291], ["C", "2a", 0.0824, 0.9601, 0.2272], ["C", "2a", 0.161, 0.8344, 0.3928], ["C", "2a", 0.1708, 0.7666, 0.1889], ["C", "2a", 0.2504, 0.6366, 0.3585], ["C", "2a", 0.2558, 0.6032, 0.2556], ["C", "2a", 0.347, 0.3837, 0.8798], ["C", "2a", 0.355, 0.3935, 0.2166], ["H", "2a", 0.0044, 0.1531, 0.3565], ["H", "2a", 0.1725, 0.742, 0.1086], ["H", "2a", 0.2042, 0.0719, 0.8695], ["H", "2a", 0.2296, 0.2349, 0.9868], ["H", "2a", 0.2532, 0.296, 0.6631], ["H", "2a", 0.3153, 0.5127, 0.4118], ["H", "2a", 0.3637, 0.0387, 0.6925], ["H", "2a", 0.3978, 0.5709, 1.0121], ["H", "2a", 0.4495, 0.5018, 0.76], ["H", "2a", 0.4404, 0.1581, 0.4041], ["H", "2a", 0.48, 0.9388, 0.4871], ["H", "2a", 0.4995, 0.6761, 0.9143], ["O", "2a", 0.0195, 0.1446, 0.0704], ["O", "2a", 0.1017, 0.7644, 0.8064], ["O", "2a", 0.0968, 0.0733, 0.5302], ["O", "2a", 0.221, 0.7015, 0.5565], ["O", "2a", 0.3461, 0.3557, 0.1234], ["O", "2a", 0.4401, 0.2714, 0.2797], ["O", "2a", 0.4383, 0.1225, 0.4757], ["N", "2a", -0.0062, 0.1351, 0.1581], ["N", "2a", 0.1596, 0.8723, 0.5012], ["N", "2a", 0.2456, 0.2276, 0.9133], ["N", "2a", 0.2999, 0.1825, 0.7207], ["N", "2a", 0.3842, 0.3538, 0.7864], ["N", "2a", 0.4134, 0.5746, 0.9383]], "relaxed_in": "r²SCAN+rVV10", "starting_structure": "a measured one from the Crystallography Open Database"}, "values": {"r²SCAN_gap_without_the_coupling_eV": 2.26, "r²SCAN_gap_with_the_coupling_eV": 2.26, "valence_top_at": "zone-boundary point k = (0.5, 0, −0.5)", "conduction_bottom_at": "zone-boundary point k = (0.5, 0, −0.5)", "valence_spin_splitting_meV": 0, "valence_spin_splitting_coefficient_α_eV_Å": "under 0.05", "conduction_spin_splitting_meV": 0, "conduction_spin_splitting_coefficient_α_eV_Å": "under 0.05"}, "ground_state": {"method": "r²SCAN+rVV10", "program": "dft", "energy_above_hull_meV_per_atom": 349, "magnetic_order": "none"}, "notes_on_the_results": {"notes": ["Without the coupling, neither edge is a threefold level that lies clear of the other bands, so no split-off energy is given.", "Spins at the valence edge: the band's two branches lie within 1 meV of each other. Near the zone-boundary point k = (0.5, 0, 0) they have no splitting that is linear in k, or one with a coefficient under 0.05 eV Å.", "Spins at the conduction edge: the band's two branches lie within 1 meV of each other. Near the zone-boundary point k = (0.5, 0, −0.5) they have no splitting that is linear in k, or one with a coefficient under 0.05 eV Å.", "The remaining notes are on the crystal's structure and ground state.", "Its volume ends 6% smaller than in the measured structure from which it began. The calculation leaves out thermal and zero-point expansion."]}, "run_times": {"this_property": ["r²SCAN single point, 2 runs (66 atoms): 11 s (16 k-points) and 39 s (60 k-points) on 16 vCPUs (Intel Xeon).", "r²SCAN single point with band energies, 2 runs (66 atoms, 16 k-points): 34 s (bands at 29 k-points) and 69 s (bands at 62 k-points) on 16 vCPUs (Intel Xeon).", "r²SCAN+SOC single point with band energies (66 atoms, 16 k-points, with a search for the band edges over many further k-points): 4.5 min on 16 vCPUs (Intel Xeon).", "Together these used 1.9 vCPU-hours."]}}